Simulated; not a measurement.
{"formula": "Y2CuO4", "space_group": "Cmce", "property": "band gap and magnetic moments under pressure", "method": {"name": "r²SCAN, from cells of slightly less and more volume with the shape and atoms relaxed, at 0 K", "program": "dft", "known_error": "In our tests of r²SCAN on nine mostly stiff crystals without moments, the gap's dE/d ln V was on average 1.0 eV from the measured one and its dE/dP 7 meV per GPa, though a soft crystal's error per GPa can be many times that, and those tests say nothing of a magnet's slopes."}, "notes": ["The remaining notes are on the crystal's structure and ground state.", "r²SCAN can choose the wrong magnetic order, or give one to a crystal that really has none."], "caution": "Some of these results are doubtful; see the notes after them.", "structure": {"cell": {"a": 11.765, "b": 5.454, "c": 5.451}, "sites": [["Y", "8d", 0.3467, 0, 0], ["Cu", "4a", 0, 0, 0], ["O", "8e", 0.25, 0.2416, 0.25], ["O", "8f", 0, 0.2058, 0.7064]], "relaxed_in": "r²SCAN", "starting_structure": "a calculated one from the Materials Project"}, "values": {"gap_slope_with_pressure_meV_per_GPa": -15.6, "gap_slope_with_log_volume_eV": 2.21, "least_direct_gap_slope_with_log_volume_eV": -1.61, "log_moment_slope_with_log_volume": 0.48, "hydrostatic_bulk_modulus_GPa": 142}, "ground_state": {"method": "r²SCAN", "program": "dft", "energy_above_hull_meV_per_atom": 19, "band_gap_eV": 0.72, "magnetic_order": "antiferromagnetic"}, "notes_on_the_results": {"notes": ["With 2% less and more volume (steps of 0.02 in ln V), and the shape and atoms relaxed, in the same magnetic order, the pressure changes by +2.92 and −2.75 GPa, which is a bulk modulus of 142 GPa. Each 1% of volume changes a by 0.46%, b by 0.27% and c by 0.27%.", "The r²SCAN gap changes by −48 meV when squeezed and by +41 meV when stretched, so dE/d ln V is 2.21 eV and dE/dP is −15.6 meV per GPa.", "The least direct gap changes by +32 meV when squeezed and by −32 meV when stretched, so its dE/d ln V is −1.61 eV and its dE/dP is 11.4 meV per GPa.", "The integral of the spin density's size, which is 0.10 μB per atom, changes by −0.99% when squeezed and by +0.94% when stretched, so d ln m/d ln V is 0.48.", "In this method a strain lowers the structure's energy, so it is mechanically unstable, and these results are for it with its symmetry kept.", "The remaining notes are on the crystal's structure and ground state.", "An estimate puts this formula's other structure higher. It rests on a stored DFT result in the DFT code's r²SCAN+rVV10, shifted by a fit to the scale of the DFT code's r²SCAN. Only the shift depends on a structure that a learned potential relaxed.", "Without a U, the gap in r²SCAN of a compound with moments on an open d shell can be several times too narrow."]}, "run_times": {"this_property": ["r²SCAN relaxation in a fixed cell, 6 runs (14 atoms, 200 k-points, spin-polarised): from 16 s (1 step) to 27 s (4 steps) on 16 vCPUs (AMD EPYC), summing to 2.2 min.", "r²SCAN single point with band energies, 3 runs (14 atoms, 200 k-points, bands at 68 k-points, spin-polarised): 13 to 17 s each on 16 vCPUs (AMD EPYC), summing to 44 s.", "Together these used 46 vCPU-minutes."]}}